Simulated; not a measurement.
{"material": "amorphous Si₃₈H₃₅C₂₇ at 2.136 g/cm³", "nominal_atomic_percent": {"C": 27.0, "H": 35.0, "Si": 38.0}, "how_its_cells_were_made": "Learned potentials (NEPs) cooled 6 melts of about 132 atoms (starting temperature 3200 to 3700 K) at 7.1 to 32 K/ps, at the stated density. Of several coolings of each, the amorphous one of lowest energy was annealed by the learned potential PET-MAD. The amorphous ones were 1 from NEP89 and 5 from the NEP fitted to PBEsol. VASP, in r²SCAN+rVV10 without spin, then relaxed each glass's atoms at 0 K. Springs hindered gas molecules from forming while it was hot. The density is an input. So fast a quench leaves far more dangling bonds than a real film has, and the composition may really crystallise or unmix.", "caution": "Some of these results are doubtful; see the notes after them.", "cell": "Number 2 of 6. One cell's values scatter about the glass's.", "atoms_in_the_cell": {"C": 35, "H": 46, "Si": 50}, "structure": {"method": "A learned potential's quench, last relaxed in r²SCAN+rVV10 by our DFT code.", "cubic_cell_side_angstrom": 11.33, "positions_angstrom": {"C": [[5.73, 11.19, 7.35], [8.5, 5.33, 8.21], [10.71, 7.25, 9.86], [1.5, 11.29, 10.68], [10.41, 3.1, 6.4], [2.04, 1.86, 1.88], [3.03, 8.46, 10.3], [8.37, 2.65, 1.55], [9.35, 1.09, 4.09], [2.41, 4.03, 4.07], [0.01, 4.63, 8.98], [3.09, 6.63, 5.28], [9.93, 9.82, 10.43], [0.76, 8.9, 0.93], [0.76, 9.83, 8.14], [9.85, 8.06, 7.28], [9.68, 4.46, 3.65], [3.9, 9.39, 8.0], [9.63, 7.08, 1.44], [1.7, 6.95, 8.02], [2.72, 0.96, 7.93], [1.76, 6.14, 0.08], [3.59, 10.29, 5.21], [2.22, 3.93, 7.11], [11.09, 1.3, 9.09], [0.63, 6.56, 3.1], [9.43, 7.47, 4.51], [10.38, 9.55, 3.21], [0.95, 8.59, 5.43], [0.17, 5.69, 5.81], [1.94, 2.98, 10.41], [11.22, 3.97, 1.24], [2.91, 8.22, 2.84], [8.72, 4.97, 10.89], [10.67, 0.65, 1.32]], "H": [[7.57, 9.02, 5.98], [6.49, 1.51, 11.03], [4.48, 6.68, 0.55], [7.49, 7.89, 8.61], [5.9, 2.6, 7.3], [7.27, 3.08, 4.03], [7.6, 3.68, 6.25], [3.17, 10.25, 1.04], [3.88, 1.22, 0.0], [6.11, 10.77, 4.03], [5.85, 1.81, 2.0], [7.35, 6.95, 6.43], [5.07, 8.93, 1.12], [1.37, 10.77, 2.82], [7.15, 4.95, 2.58], [8.36, 1.18, 4.56], [2.36, 1.05, 2.54], [4.36, 0.95, 3.38], [5.67, 8.7, 5.95], [5.67, 9.58, 10.31], [7.7, 1.41, 6.28], [5.66, 1.55, 5.14], [7.38, 9.7, 0.27], [6.03, 3.72, 0.52], [8.35, 10.42, 7.58], [5.34, 7.44, 9.41], [9.56, 0.53, 6.94], [4.29, 3.48, 2.2], [7.96, 11.28, 2.03], [4.6, 5.69, 3.06], [3.43, 4.41, 4.2], [7.87, 7.51, 10.71], [6.88, 6.37, 1.18], [5.66, 7.37, 4.37], [8.82, 2.44, 8.35], [8.33, 0.48, 11.03], [4.28, 5.8, 7.66], [6.16, 5.39, 9.81], [7.66, 8.71, 2.61], [5.42, 5.14, 5.23], [3.83, 5.83, 9.73], [7.61, 1.07, 8.67], [4.17, 2.82, 5.61], [4.26, 3.14, 8.88], [7.08, 3.19, 9.37], [10.03, 2.76, 10.57]], "Si": [[8.23, 7.06, 7.63], [10.92, 0.13, 10.8], [1.64, 4.36, 0.49], [10.04, 10.7, 4.73], [2.41, 1.44, 0.08], [9.73, 5.71, 5.05], [10.39, 2.71, 4.38], [0.26, 2.96, 9.73], [9.02, 0.97, 2.2], [6.62, 2.4, 0.87], [1.62, 7.42, 1.78], [8.14, 10.41, 10.54], [4.64, 10.88, 3.78], [8.85, 4.36, 6.65], [2.69, 2.87, 5.55], [8.16, 6.51, 0.45], [0.32, 7.32, 6.7], [1.28, 0.18, 8.83], [9.95, 1.76, 7.66], [0.37, 4.3, 7.06], [10.64, 5.49, 2.32], [2.3, 8.67, 8.48], [7.41, 4.62, 9.56], [1.58, 5.69, 4.5], [0.25, 2.23, 2.16], [9.02, 8.84, 5.76], [0.92, 6.25, 9.63], [4.26, 11.3, 8.66], [3.4, 6.71, 10.85], [6.24, 1.4, 6.5], [2.81, 3.49, 2.31], [2.7, 8.46, 4.7], [9.82, 5.6, 9.48], [2.11, 9.67, 11.28], [2.85, 2.81, 8.55], [8.04, 3.85, 3.02], [2.44, 0.43, 6.06], [7.25, 10.98, 8.42], [9.54, 3.61, 0.45], [4.7, 8.79, 9.54], [0.61, 10.27, 6.19], [4.06, 9.36, 2.13], [11.18, 8.06, 4.04], [9.05, 8.22, 2.84], [2.93, 5.84, 7.05], [0.18, 10.34, 2.05], [4.84, 9.79, 6.51], [4.73, 6.21, 4.45], [10.54, 8.87, 8.84], [10.55, 8.21, 0.1]]}}, "density": {"method": "It's an input.", "g_per_cm3": 2.14}, "pressure": {"method": "The static pressure at that density, in r²SCAN+rVV10 by our DFT code.", "known_error": "It was within 1.5 GPa of VASP's in 19 films. It depends on the quench, and isn't a prediction of a deposited film's stress.", "gpa": -1.9}, "thermal_conductivity": {"method": "Calculated by the harmonic theory of Allen and Feldman, in r²SCAN+rVV10 without spin, by our plane-wave PAW DFT code. That relaxed the cell's atoms again at its volume, to 0.003 eV/Å, and found its force constants by perturbation theory, at 500 eV and the k-point (¼, ¼, ¼). They were interpolated to 4×4×4 wavevectors, with the long-ranged forces of the Born charges. A mode's diffusivity sums its couplings to the others by the heat flux, and we gave that sum's delta function a Gaussian's standard deviation of 1.6 meV, which is four spacings of the lower half of the modes. The modes have Bose–Einstein statistics, and the structure is frozen at every temperature. Anharmonicity, the long free paths of sound waves, any electrons' heat and a film's interfaces are left out.", "known_error": "It failed its check, and can read far too low. For 17 films of silicon nitride, silicon and carbon at room temperature, it gave a median 0.7 of the measured value, and 0.4 to 1.0 for eight in ten. It told them apart no better than one constant does. Hydrogenated silicon came out at a third of the measured value, and a bulk diamond-like carbon at under a tenth. Three carbon films read 0.8 to 1.5 at room temperature, and 0.4 to 0.9 at 100 K.", "cautions": ["Some of these results are doubtful; see the notes after them."], "at_300_k_w_per_m_k": 0.734, "along_x_y_and_z_at_300_k_w_per_m_k": [0.312, 0.907, 0.983], "by_temperature_w_per_m_k": {"100 K": 0.332, "150 K": 0.482, "200 K": 0.591, "250 K": 0.673, "300 K": 0.734, "400 K": 0.817, "500 K": 0.866, "600 K": 0.897}, "notes_on_the_results": {"cautions": ["In this cell, halving or doubling the Gaussian changes the value at 100 K by 19%."]}}, "dielectric_response": {"method": "Perturbation theory in r²SCAN+rVV10 by our DFT code, on a shifted 2×2×2 mesh, with the ions' part from the harmonic modes at Γ. One soft mode can dominate that part in a cell.", "known_error": "These weren't checked against measurements, and defect levels in a quenched cell's gap can inflate them. In 16 cells the electronic constant was a median 7% above that of a method in VASP, and the static one 11%.", "electronic_dielectric_constant": 5.63, "static_dielectric_constant": 8.12, "mean_born_charges_e": {"C": -2.37, "H": -0.47, "Si": 2.09}}, "notes_on_the_results": {"caution": ["Some or all of this glass's cells have partly unmixed, into domains about as wide as a cell. So the values can depend on the cell's size, and needn't be a uniform glass's."]}, "run_times": ["r²SCAN+rVV10 relaxation, perturbation theory with a field and Allen–Feldman sums in our DFT code (131 atoms): 885 s on 16 vCPUs (AMD EPYC)."]}